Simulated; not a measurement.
{"formula": "Y2MgRuC", "space_group": "P4/mmm", "property": "Mössbauer parameters", "of": {"nucleus": "99Ru"}, "method": {"name": "r²SCAN", "program": "dft", "known_error": "In our tests its isomer shifts missed 11 measured ones by 0.06 mm/s on average, of a range of 1.9."}, "notes": ["The parameters are for atoms at rest. Velocities are for the γ ray of 89.4 keV. The coupling is eQVzz, for the excited level's tabulated quadrupole moment Q of +231 mb (Stone, IAEA, INDC(NDS)-0833, 2021).", "The isomer shift is against Ru metal, from the density at the nucleus by a straight line that is fitted to the measured shifts of 11 sites. Four of those are complex ions, which we calculated in salts of our own choice. We haven't compared this nucleus's calculated couplings with measured ones."], "values": {"sites": {"Ru": {"isomer_shift_mm_per_s": -0.05, "quadrupole_coupling_mm_per_s": -1.7, "Vzz_1e21_V_per_m2": -21.9, "asymmetry": 0, "Vzz_axis": "along c (towards a neighbouring C)"}}}, "structure": {"cell": {"a": 5.031, "c": 3.924}, "sites": [["Y", "2e", 0, 0.5, 0.5], ["Mg", "1a", 0, 0, 0], ["Ru", "1c", 0.5, 0.5, 0], ["C", "1d", 0.5, 0.5, 0.5]], "relaxed_in": "r²SCAN", "starting_structure": "a calculated one from the Alexandria database"}, "ground_state": {"method": "r²SCAN", "program": "dft", "energy_above_hull_meV_per_atom": 0, "magnetic_order": "none"}, "notes_on_the_results": {"notes": ["By Löwdin's projections, Ru's d orbitals hold 7.21 electrons, and dxy + dx²−y² − (dxz + dyz)/2 − dz² is +0.58, with z along the axis of Vzz. These counts move charge from anions to cations, so they compare only between sites with like neighbours, and to about 0.03 electron. A positive imbalance makes Vzz more positive, but uneven p orbitals, which aren't counted, often outweigh it."]}, "run_times": {"this_property": ["r²SCAN single point with electric field gradients, 2 runs (5 atoms): 11 s (1,782 k-points) and 20 s (3,840 k-points) on 4 vCPUs (AMD EPYC).", "r²SCAN single point (5 atoms, 882 k-points): 12 s on 4 vCPUs (AMD EPYC).", "Together these used 2.9 vCPU-minutes."]}}